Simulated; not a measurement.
{"series": "Guests in place of Pd at 0.0 and 3.9 Å in Pd(100)", "what_changes": "the guest", "about": "These values are gathered from the members' own records, and the series may have further members that aren't given here. A pair of members is compared in the methods that have both. The methods disagree on it if two put it in opposite orders, each by more than any stated margin, and it's otherwise too close to tell if one is within that margin. Signs are counted likewise. A percentage is null where the mean size is within the margin. Agreement between methods doesn't show that they're right.", "quantities": [{"quantity": "the formation energy at the inner site, in eV", "methods_and_checks": ["Plane-wave PAW DFT in VASP 6.6.1, with its usual datasets at 450 eV. rev-vdW-DF2 made the structures, from the proposals of the learned potential PET-MAD. RPBE, BEEF-vdW and r²SCAN+rVV10 are single points on those, with all lengths scaled to each one's own lattice. The face is an ideal one, in a small cell with no other defect, and energies are electronic unless they say otherwise. The outer site is that element's outermost, and the inner one the deepest that was calculated on the same sublattice, each with its depth under the face's outermost atoms. B, C, N, O, P, S, the halogens, Ga, As, In and Sb are counted from their hydrides less H2, H from H2, Mn from its free atom, and the rest from their solids. Our check against measurements, mostly quoted ones, had only lone atoms in pure metals, with no halogen and only two on a lattice site. It added the interstitials' zero-point energies. For the deepest H's energy against the enthalpy of solution in the bulk, in 14 cases (H), rev-vdW-DF2 was off by a mean 0.11 eV (24% of their mean size), and by 21% in the changes between them, which met our mark. The first figure is 42% in RPBE, 52% in BEEF-vdW and 23% in r²SCAN+rVV10. For the face's state against the deepest, beside the enthalpy of segregation, in 15 cases (C, S, Si and H), rev-vdW-DF2 was off by a mean 0.29 eV (23% of their mean size), and by 56% in the changes between them, which missed our mark. The first figure is 25% in RPBE, 25% in BEEF-vdW and 30% in r²SCAN+rVV10. Those on a lattice site were off by 0.70 eV (50%) and 0.75 eV (79%), against measurements that we had marked beforehand as weak."], "members": [{"member": "H", "note": "At 0.0 Å the guest lies 2.2 Å off the site, at the side of the vacancy, whose own cost these energies include. At 3.9 Å the guest lies 1.4 Å off the site, at the side of the vacancy, whose own cost these energies include."}, {"member": "C", "note": "At 0.0 Å the guest lies 2.2 Å off the site, beside or over the vacancy, rather than in it. At 3.9 Å the guest lies 2.2 Å off the site, beside or over the vacancy, rather than in it. The state at 1.9 Å isn't the lowest that was found. A structure with one of the film's atoms moved by over 1.5 Å lies 0.11 eV lower, in rev-vdW-DF2 on the structures' mesh, and such structures weren't sought for themselves.", "rev-vdW-DF2": 2.49, "RPBE": 2.52, "BEEF-vdW": 2.46, "r²SCAN+rVV10": 2.53}, {"member": "O", "note": "At 0.0 Å the guest lies 2.4 Å off the site, beside or over the vacancy, rather than in it. At 3.9 Å the guest lies 1.1 Å off the site, beside or over the vacancy, rather than in it. The state at 1.9 Å isn't the lowest that was found. A structure with the guest over 2.4 Å from the site lies 1.58 eV lower, in rev-vdW-DF2 on the structures' mesh, and such structures weren't sought for themselves.", "rev-vdW-DF2": 3.32, "RPBE": 3.5, "BEEF-vdW": 3.29, "r²SCAN+rVV10": 3.31}, {"member": "F", "note": "The state at 1.9 Å isn't the lowest that was found. A structure with the guest over 2.4 Å from the site lies 1.27 eV lower, in rev-vdW-DF2 on the structures' mesh, and such structures weren't sought for themselves.", "rev-vdW-DF2": 2.64, "RPBE": 2.83, "BEEF-vdW": 2.46, "r²SCAN+rVV10": 2.51}, {"member": "Mg", "rev-vdW-DF2": -2.14, "RPBE": -2.12, "BEEF-vdW": -2.16, "r²SCAN+rVV10": -2.13}, {"member": "Al", "rev-vdW-DF2": -2.85, "RPBE": -2.77, "BEEF-vdW": -2.73, "r²SCAN+rVV10": -2.91}, {"member": "Si", "rev-vdW-DF2": -1.99, "RPBE": -1.87, "BEEF-vdW": -1.8, "r²SCAN+rVV10": -2.05}, {"member": "P", "rev-vdW-DF2": -1.3, "RPBE": -0.78, "BEEF-vdW": -1.05, "r²SCAN+rVV10": -1.21}, {"member": "S", "note": "At 0.0 Å the guest lies 1.9 Å off the site, beside or over the vacancy, rather than in it.", "rev-vdW-DF2": -0.1, "BEEF-vdW": 0.09, "r²SCAN+rVV10": -0.03}, {"member": "Cl", "note": "The state at 1.9 Å isn't the lowest that was found. A structure with the guest over 2.4 Å from the site lies 2.26 eV lower, in rev-vdW-DF2 on the structures' mesh, and such structures weren't sought for themselves.", "rev-vdW-DF2": 1.97, "RPBE": 2.48, "BEEF-vdW": 1.99, "r²SCAN+rVV10": 2.05}, {"member": "Sc", "rev-vdW-DF2": -3.76, "RPBE": -3.61, "BEEF-vdW": -3.72, "r²SCAN+rVV10": -3.88}, {"member": "Ti", "rev-vdW-DF2": -3.36, "RPBE": -3.22, "BEEF-vdW": -3.16, "r²SCAN+rVV10": -3.5}, {"member": "Ni", "note": "The state at 0.0 Å is 0.05 eV lower with spin in rev-vdW-DF2, with a moment of 5.1 μB. Every method's energy includes that gain, and the structure wasn't relaxed with it. The state at 3.9 Å is 0.07 eV lower with spin in rev-vdW-DF2, with a moment of 6.3 μB. Every method's energy includes that gain, and the structure wasn't relaxed with it."}, {"member": "Cu"}, {"member": "Zn", "rev-vdW-DF2": -1.47, "RPBE": -1.47, "BEEF-vdW": -1.5, "r²SCAN+rVV10": -1.58}, {"member": "Ga", "rev-vdW-DF2": -3.59, "RPBE": -3.22, "BEEF-vdW": -3.43, "r²SCAN+rVV10": -3.77}, {"member": "Ge", "rev-vdW-DF2": -1.72, "RPBE": -1.64, "BEEF-vdW": -1.64, "r²SCAN+rVV10": -1.79}, {"member": "Br", "note": "The state at 1.9 Å isn't the lowest that was found. A structure with the guest over 2.4 Å from the site lies 1.80 eV lower, in rev-vdW-DF2 on the structures' mesh, and such structures weren't sought for themselves.", "rev-vdW-DF2": 1.32, "RPBE": 1.89, "BEEF-vdW": 1.39, "r²SCAN+rVV10": 1.51}, {"member": "Zr", "rev-vdW-DF2": -3.96, "RPBE": -3.84, "BEEF-vdW": -3.88, "r²SCAN+rVV10": -4.1}, {"member": "Nb", "rev-vdW-DF2": -2.87, "RPBE": -2.73, "BEEF-vdW": -2.67, "r²SCAN+rVV10": -2.98}, {"member": "Mo", "rev-vdW-DF2": -1.31, "RPBE": -1.16, "BEEF-vdW": -1.07, "r²SCAN+rVV10": -1.29}, {"member": "Ru", "note": "The state at 0.0 Å is 0.04 eV lower with spin in rev-vdW-DF2, with a moment of 3.3 μB. Every method's energy includes that gain, and the structure wasn't relaxed with it."}, {"member": "Rh"}, {"member": "Ag", "rev-vdW-DF2": -0.01, "RPBE": -0.02, "BEEF-vdW": -0.06, "r²SCAN+rVV10": -0.06}, {"member": "In", "rev-vdW-DF2": -4.02, "RPBE": -3.58, "BEEF-vdW": -3.98, "r²SCAN+rVV10": -4.19}, {"member": "Sn", "rev-vdW-DF2": -2.24, "RPBE": -2.14, "BEEF-vdW": -2.25, "r²SCAN+rVV10": -2.37}, {"member": "Sb", "rev-vdW-DF2": -3.46, "RPBE": -2.94, "BEEF-vdW": -3.37, "r²SCAN+rVV10": -3.52}, {"member": "I", "note": "At 0.0 Å the guest lies 0.9 Å off the site, beside or over the vacancy, rather than in it.", "rev-vdW-DF2": 0.1, "BEEF-vdW": 0.2}, {"member": "Hf", "rev-vdW-DF2": -4.16, "RPBE": -4.03, "BEEF-vdW": -4.05, "r²SCAN+rVV10": -4.31}, {"member": "Ta", "rev-vdW-DF2": -3.15, "RPBE": -3.01, "BEEF-vdW": -2.94, "r²SCAN+rVV10": -3.23}, {"member": "W", "rev-vdW-DF2": -1.5, "RPBE": -1.33, "BEEF-vdW": -1.21, "r²SCAN+rVV10": -1.43}, {"member": "Ir"}, {"member": "Pt", "rev-vdW-DF2": -0.1, "RPBE": -0.08, "BEEF-vdW": -0.07}]}, {"quantity": "the energy at the outer site over that at the inner, in eV", "methods_and_checks": ["Plane-wave PAW DFT in VASP 6.6.1, with its usual datasets at 450 eV. rev-vdW-DF2 made the structures, from the proposals of the learned potential PET-MAD. RPBE, BEEF-vdW and r²SCAN+rVV10 are single points on those, with all lengths scaled to each one's own lattice. The face is an ideal one, in a small cell with no other defect, and energies are electronic unless they say otherwise. The outer site is that element's outermost, and the inner one the deepest that was calculated on the same sublattice, each with its depth under the face's outermost atoms. B, C, N, O, P, S, the halogens, Ga, As, In and Sb are counted from their hydrides less H2, H from H2, Mn from its free atom, and the rest from their solids. Our check against measurements, mostly quoted ones, had only lone atoms in pure metals, with no halogen and only two on a lattice site. It added the interstitials' zero-point energies. For the deepest H's energy against the enthalpy of solution in the bulk, in 14 cases (H), rev-vdW-DF2 was off by a mean 0.11 eV (24% of their mean size), and by 21% in the changes between them, which met our mark. The first figure is 42% in RPBE, 52% in BEEF-vdW and 23% in r²SCAN+rVV10. For the face's state against the deepest, beside the enthalpy of segregation, in 15 cases (C, S, Si and H), rev-vdW-DF2 was off by a mean 0.29 eV (23% of their mean size), and by 56% in the changes between them, which missed our mark. The first figure is 25% in RPBE, 25% in BEEF-vdW and 30% in r²SCAN+rVV10. Those on a lattice site were off by 0.70 eV (50%) and 0.75 eV (79%), against measurements that we had marked beforehand as weak."], "members": [{"member": "H", "note": "At 0.0 Å the guest lies 2.2 Å off the site, at the side of the vacancy, whose own cost these energies include. At 3.9 Å the guest lies 1.4 Å off the site, at the side of the vacancy, whose own cost these energies include.", "rev-vdW-DF2": -0.8, "RPBE": -0.68, "BEEF-vdW": -0.7, "r²SCAN+rVV10": -0.77}, {"member": "C", "note": "At 0.0 Å the guest lies 2.2 Å off the site, beside or over the vacancy, rather than in it. At 3.9 Å the guest lies 2.2 Å off the site, beside or over the vacancy, rather than in it. The state at 1.9 Å isn't the lowest that was found. A structure with one of the film's atoms moved by over 1.5 Å lies 0.11 eV lower, in rev-vdW-DF2 on the structures' mesh, and such structures weren't sought for themselves.", "rev-vdW-DF2": -0.74, "RPBE": -0.57, "BEEF-vdW": -0.54, "r²SCAN+rVV10": -0.68}, {"member": "O", "note": "At 0.0 Å the guest lies 2.4 Å off the site, beside or over the vacancy, rather than in it. At 3.9 Å the guest lies 1.1 Å off the site, beside or over the vacancy, rather than in it. The state at 1.9 Å isn't the lowest that was found. A structure with the guest over 2.4 Å from the site lies 1.58 eV lower, in rev-vdW-DF2 on the structures' mesh, and such structures weren't sought for themselves.", "rev-vdW-DF2": -1.87, "RPBE": -1.77, "BEEF-vdW": -1.62, "r²SCAN+rVV10": -1.83}, {"member": "Mg", "rev-vdW-DF2": -0.02, "RPBE": 0.22, "BEEF-vdW": 0.2, "r²SCAN+rVV10": 0.04}, {"member": "Al", "rev-vdW-DF2": 0.34, "RPBE": 0.45, "r²SCAN+rVV10": 0.38}, {"member": "Si", "RPBE": -0.33, "BEEF-vdW": -0.31}, {"member": "P", "rev-vdW-DF2": -0.8, "RPBE": -0.81, "BEEF-vdW": -0.77, "r²SCAN+rVV10": -0.89}, {"member": "S", "note": "At 0.0 Å the guest lies 1.9 Å off the site, beside or over the vacancy, rather than in it.", "rev-vdW-DF2": -1.41, "RPBE": -1.48, "BEEF-vdW": -1.27, "r²SCAN+rVV10": -1.55}, {"member": "Sc", "RPBE": 0.46, "BEEF-vdW": 0.47}, {"member": "Ti", "RPBE": 0.79, "BEEF-vdW": 0.75, "r²SCAN+rVV10": 0.79}, {"member": "Ni", "note": "The state at 0.0 Å is 0.05 eV lower with spin in rev-vdW-DF2, with a moment of 5.1 μB. Every method's energy includes that gain, and the structure wasn't relaxed with it. The state at 3.9 Å is 0.07 eV lower with spin in rev-vdW-DF2, with a moment of 6.3 μB. Every method's energy includes that gain, and the structure wasn't relaxed with it.", "rev-vdW-DF2": 0.19, "RPBE": 0.22, "BEEF-vdW": 0.2, "r²SCAN+rVV10": 0.24}, {"member": "Cu", "rev-vdW-DF2": 0.08, "RPBE": 0.13, "BEEF-vdW": 0.11, "r²SCAN+rVV10": 0.16}, {"member": "Zn", "rev-vdW-DF2": 0.05, "BEEF-vdW": 0.13, "r²SCAN+rVV10": 0.16}, {"member": "Ga", "rev-vdW-DF2": -0.02, "RPBE": 0.1, "BEEF-vdW": 0.07, "r²SCAN+rVV10": 0.06}, {"member": "Ge", "rev-vdW-DF2": -0.33, "RPBE": -0.22, "BEEF-vdW": -0.22}, {"member": "Zr", "rev-vdW-DF2": 0.63, "RPBE": 0.79, "BEEF-vdW": 0.83, "r²SCAN+rVV10": 0.65}, {"member": "Nb", "rev-vdW-DF2": 1.01, "BEEF-vdW": 1.05, "r²SCAN+rVV10": 1.02}, {"member": "Mo", "rev-vdW-DF2": 1.02, "BEEF-vdW": 1.0}, {"member": "Ru", "note": "The state at 0.0 Å is 0.04 eV lower with spin in rev-vdW-DF2, with a moment of 3.3 μB. Every method's energy includes that gain, and the structure wasn't relaxed with it.", "rev-vdW-DF2": 0.62, "RPBE": 0.6, "BEEF-vdW": 0.6, "r²SCAN+rVV10": 0.65}, {"member": "Rh", "rev-vdW-DF2": 0.38, "RPBE": 0.37, "BEEF-vdW": 0.37, "r²SCAN+rVV10": 0.4}, {"member": "Ag", "RPBE": -0.36, "BEEF-vdW": -0.34, "r²SCAN+rVV10": -0.37}, {"member": "In", "BEEF-vdW": -0.09, "r²SCAN+rVV10": -0.22}, {"member": "Sn", "rev-vdW-DF2": -0.36, "RPBE": -0.14, "BEEF-vdW": -0.11}, {"member": "Sb", "rev-vdW-DF2": -0.61, "RPBE": -0.42, "r²SCAN+rVV10": -0.61}, {"member": "I", "note": "At 0.0 Å the guest lies 0.9 Å off the site, beside or over the vacancy, rather than in it.", "rev-vdW-DF2": -2.01, "RPBE": -1.83, "BEEF-vdW": -1.7, "r²SCAN+rVV10": -2.26}, {"member": "Hf", "rev-vdW-DF2": 0.8, "RPBE": 0.92, "BEEF-vdW": 0.96, "r²SCAN+rVV10": 0.85}, {"member": "Ta", "rev-vdW-DF2": 1.1, "RPBE": 1.12, "BEEF-vdW": 1.14, "r²SCAN+rVV10": 1.13}, {"member": "W", "rev-vdW-DF2": 1.13, "RPBE": 1.06, "BEEF-vdW": 1.08, "r²SCAN+rVV10": 1.14}, {"member": "Ir", "rev-vdW-DF2": 0.58, "BEEF-vdW": 0.55, "r²SCAN+rVV10": 0.59}, {"member": "Pt", "rev-vdW-DF2": 0.2, "RPBE": 0.19, "BEEF-vdW": 0.2, "r²SCAN+rVV10": 0.19}]}]}